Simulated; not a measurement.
{"formula": "KLiO", "space_group": "Cmce", "property": "Seebeck coefficient against doping and temperature", "of": {"carriers": "electrons"}, "method": {"name": "Boltzmann equation at a constant relaxation time, on r²SCAN's bands with spin–orbit coupling", "program": "The DFT code and BoltzTraP2 26.3.1", "known_error": "In our only tests with gaps over 1 eV in r²SCAN, on three oxides and TiCoSb, whose gaps reach 2.2 eV, it fell short of all 14 measured coefficients, typically by a third."}, "notes": ["BoltzTraP2 interpolated the bands from 215 k-points that symmetry leaves distinct, and misses further points near the edges by about 1 meV.", "Each mass is that of one parabolic band with as many electrons and the same conductivity or Seebeck coefficient.", "The values without an axis are for grains of all orientations side by side.", "While one sign of carrier conducts, the coefficient depends on how the relaxation time changes with energy, and not on its length. The second set of values has scattering in proportion to the density of states, which in doped crystals missed measurements by more, nearly always falling short, and sometimes had the wrong sign.", "The highest power factor is sought among the dopings of 10¹⁷ to 10²¹ per cm³ that give the coefficient the carriers' own sign, and leave the Fermi level within 0.5 eV of the gap.", "Doping only moves the Fermi level in the static crystal's bands, which is crude at 10²¹ per cm³. Phonon drag and polarons are left out, and whether the crystal can be so doped or so heated isn't calculated.", "The remaining notes are on the crystal's structure and ground state.", "The gap in r²SCAN is typically 20 to 30% too narrow, by our tests."], "caution": "Some of these results are doubtful; see the notes after them.", "values": {"net_doping_per_cm3": [1e+18, 1e+19, 1e+20, 1e+21], "seebeck_coefficient_microvolt_per_K": {"300 K": [-398, -208, -66, null], "600 K": [-488, -293, -121, null], "900 K": [-542, -346, -162, null]}, "seebeck_coefficient_with_scattering_by_density_of_states_microvolt_per_K": {"300 K": [-348, -165, -42, null], "600 K": [-439, -246, -84, null], "900 K": [-492, -296, -119, null]}, "seebeck_coefficient_by_axis_microvolt_per_K": {"a": {"300 K": [-398, -208, -66, null], "600 K": [-488, -293, -120, null], "900 K": [-542, -345, -162, null]}, "b": {"300 K": [-398, -208, -66, null], "600 K": [-488, -293, -121, null], "900 K": [-542, -346, -162, null]}, "c": {"300 K": [-398, -208, -66, null], "600 K": [-489, -293, -121, null], "900 K": [-542, -346, -163, null]}}, "conductivity_over_relaxation_time_1e18_per_ohm_m_s": {"300 K": [0.059, 0.58, 5.6, null], "600 K": [0.057, 0.57, 5.5, null], "900 K": [0.055, 0.55, 5.4, null]}, "conductivity_over_relaxation_time_by_axis_1e18_per_ohm_m_s": {"a": {"300 K": [0.073, 0.72, 6.9, null], "600 K": [0.071, 0.7, 6.8, null], "900 K": [0.069, 0.68, 6.6, null]}, "b": {"300 K": [0.052, 0.52, 4.9, null], "600 K": [0.05, 0.5, 4.8, null], "900 K": [0.049, 0.49, 4.7, null]}, "c": {"300 K": [0.052, 0.51, 4.9, null], "600 K": [0.05, 0.5, 4.8, null], "900 K": [0.049, 0.49, 4.7, null]}}, "fermi_level_above_the_conduction_band_bottom_eV": {"300 K": [-0.05, 0.02, 0.16, null], "600 K": [-0.16, -0.04, 0.14, null], "900 K": [-0.29, -0.11, 0.12, null]}, "conductivity_mass_in_electron_masses": {"300 K": [0.48, 0.48, 0.5, null], "600 K": [0.49, 0.5, 0.51, null], "900 K": [0.51, 0.51, 0.53, null]}, "seebeck_mass_in_electron_masses": {"300 K": [0.48, 0.48, 0.49, null], "600 K": [0.48, 0.48, 0.49, null], "900 K": [0.49, 0.49, 0.49, null]}, "highest_power_factor_over_relaxation_time_1e10_W_per_m_K2_s": {"300 K": 2.9, "600 K": 8.0, "900 K": 14}, "doping_at_that_power_factor_per_cm3": {"300 K": 3e+19, "600 K": 8e+19, "900 K": 2e+20}, "seebeck_coefficient_at_that_power_factor_microvolt_per_K": {"300 K": -131, "600 K": -135, "900 K": -134}, "gap_of_these_bands_eV": 3.24}, "structure": {"cell": {"a": 8.586, "b": 6.357, "c": 6.392}, "sites": [["K", "8d", 0.1771, 0, 0], ["Li", "8f", 0, 0.1249, 0.3739], ["O", "8f", 0, 0.1699, 0.6668]], "relaxed_in": "r²SCAN", "starting_structure": "a calculated one from the Materials Project"}, "ground_state": {"method": "r²SCAN", "program": "dft", "energy_above_hull_meV_per_atom": 8, "magnetic_order": "none"}, "notes_on_the_results": {"notes": ["The bands have a gap of 3.24 eV, against a gap of 3.25 eV without spin–orbit coupling.", "Within 0.3 eV of their bottom, the conduction bands have minima at Γ (one valley).", "A null Seebeck coefficient at one doping is where the Fermi level would lie over 0.5 eV beyond the gap, which wasn't calculated."]}, "run_times": {"this_property": ["r²SCAN+SOC single point with band energies, 3 runs (12 atoms, 60 k-points): from 9 s (bands at 42 k-points) to 22 s (bands at 153 k-points) on 16 vCPUs (AMD EPYC), summing to 43 s.", "BoltzTraP2, band interpolation and Boltzmann transport (12 atoms, 11 bands, 215 irreducible k-points): 4 s on 4 vCPUs (AMD EPYC).", "BoltzTraP2, band interpolation and search for valleys (12 atoms, 11 bands, 215 irreducible k-points): 2 s on 4 vCPUs (AMD EPYC).", "Together these used 12 vCPU-minutes."]}}